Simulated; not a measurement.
{"molecule": "FeCp(SiH3)(CO)", "what": "The cross section and rate for the ionisation of carbonyl(cyclopentadienyl)(silyl)iron by electrons, with its polarisability, in the gas", "formula": "C6H8FeOSi", "ligands": {"Cp": "cyclopentadienyl", "SiH3": "silyl", "CO": "carbonyl"}, "about": "Each species is calculated as one molecule in vacuum, in its lowest form found. Molecules are chosen to fill series, and some have never been made.", "series": ["The ions of FeCp(CO)X, in the gas"], "method": {"structure": "The lowest form found of the neutral, a triplet, from starts that the learned potential OrbMol-v2 proposed. It was relaxed in ωB97X-D3(BJ), in PySCF.", "cross_section": "The binary-encounter-Bethe (BEB) model of Kim and Rudd (Phys. Rev. A 50, 3954), a formula with no fitted constant, on the binding and kinetic energies of Hartree–Fock orbitals from PySCF 2.15.1. Those are in def2-TZVP. The level with the largest share (66%) of the orbital that ωB97X-D3(BJ)'s ion lacks is moved to ωB97M-V's vertical ionisation energy, as is any that lies above that, and the others keep Hartree–Fock's energies, which are often too deep. The rates depend strongly on those levels, so they're rougher than the peak. It's the total over all the ions that a collision gives, but leaves out excitation followed by autoionisation. Orbitals of like energies are listed together. Atoms beyond Ne have that basis uncontracted, and SBKJC core potentials, after Huo and Kim (Chem. Phys. Lett. 319, 576). Ionisation from those cores is left out.", "on_G₀W₀'s_levels": "The same sum, on ωB97X-D3(BJ)'s orbitals in that basis, with their binding energies from PySCF's G₀W₀ (density-fitted, by analytic continuation), and with no level moved. Each estimates a band of the photoelectron spectrum, without spin–orbit coupling, though beyond about 20 eV a real band often breaks up into satellites. Levels that DFT puts deeper than 40 eV only keep DFT's energies, and are marked so. A level's make-up is Löwdin's, in the free atoms' orbitals. Each spin has levels of its own, which only roughly stand for the ion's multiplets.", "dipole_and_polarisability": "ωB97M-V without its VV10 term, in PySCF, with all electrons in x2c-TZVPPall and diffuse functions. The polarisability is the electronic part alone, from the dipole in small static fields."}, "checks_against_measurements": ["On 1 measured peak cross section of a transition metal's compound, BEB on Hartree–Fock's levels is off by 0.30 Å² (2.0%), but that is too few to judge. BEB on G₀W₀'s levels is off by 9.7%.", "The rates, and the cross sections away from the peak, aren't checked.", "On 23 measured first photoelectron bands of transition metals' compounds (mostly closed shells), G₀W₀ is off by a mean of 0.25 eV (2.6%) and at most 0.7 eV, which passes the limit of 5% that was set beforehand. Their deeper levels aren't checked.", "On 16 measured polarisabilities (of hydrides, halides, three metallocenes and OsO4), ωB97M-V is off by a mean of 0.31 Å³ (3.6%), which passes the limit of 6% that was set beforehand, as do its trends. It had no case like this one, so this counts as unchecked."], "doubts": ["Some of these results are doubtful; see the notes after them."], "vertical_ionisation_energy_eV": {"ωB97M-V": 7.82, "PBE0-D3(BJ)": 7.71, "r²SCAN-D4": 7.88, "B2GP-PLYP-D3(BJ)": 8.26}, "Hartree–Fock_orbitals_[binding_eV,kinetic_eV,electrons]": [[8.7, 40.5, 1], [8.8, 34.8, 1], [9.1, 27.7, 1], [9.4, 35.6, 1], [9.8, 30.9, 1], [10.1, 58.5, 1], [11.8, 104.2, 1], [12.1, 134.0, 1, "moved to the ionisation energy"], [12.2, 19.1, 1], [12.4, 16.8, 1], [12.4, 36.0, 1], [12.6, 63.7, 1], [14.3, 122.1, 1], [14.7, 55.9, 2], [14.8, 36.9, 2], [14.9, 103.8, 1], [15.0, 68.0, 1], [15.1, 30.0, 1], [15.4, 54.6, 1], [15.5, 34.4, 2], [15.6, 121.2, 1], [16.2, 123.3, 1], [16.7, 140.8, 1], [17.6, 53.7, 1], [17.6, 62.6, 2], [17.9, 45.5, 2], [18.2, 48.7, 1], [19.2, 24.9, 1], [19.2, 40.7, 1], [19.8, 27.8, 1], [19.9, 33.5, 1], [20.6, 36.9, 4], [22.3, 67.3, 2], [26.7, 41.7, 4], [32.5, 38.3, 2], [41.2, 77.4, 2], [69.3, 103.3, 1], [71.3, 103.0, 2], [77.3, 104.6, 2], [78.9, 104.9, 1], [111.7, 56.1, 1], [117.7, 56.6, 1], [306.8, 435.9, 12], [562.3, 794.5, 2]], "BEB_cross_section_Å²": {"8 eV": 0.00637, "10 eV": 0.422, "12 eV": 1.39, "15 eV": 3.22, "20 eV": 6.88, "30 eV": 12.9, "50 eV": 18.2, "70 eV": 19.6, "100 eV": 19.4, "200 eV": 16.0, "500 eV": 9.74, "1000 eV": 6.01}, "its_peak": {"eV": 80, "Å²": 19.7}, "BEB_rate_coefficient_for_Maxwellian_electrons_m³_per_s": {"kT = 2 eV": {"value": 7e-16, "with_the_methods'_highest_and_lowest_ionisation_energies": [6.8e-16, 7.1e-16]}, "kT = 3 eV": {"value": 4.7e-15, "with_the_methods'_highest_and_lowest_ionisation_energies": [4.7e-15, 4.8e-15]}, "kT = 5 eV": {"value": 2.7e-14, "with_the_methods'_highest_and_lowest_ionisation_energies": [2.7e-14, 2.7e-14]}, "kT = 10 eV": {"value": 1.3e-13, "with_the_methods'_highest_and_lowest_ionisation_energies": [1.3e-13, 1.3e-13]}}, "on_G₀W₀'s_levels": {"G₀W₀_levels_[binding_eV,kinetic_eV,electrons,make-up]": [[8.1, 69.8, 1, "66% C 2p"], [8.1, 130.2, 1, "69% Fe 3d"], [8.2, 80.9, 1, "36% Fe 3d, 26% C 2p"], [8.6, 93.4, 1, "50% Fe 3d, 20% Si 3p"], [8.8, 40.0, 1, "50% C 2p, 25% Si 3p"], [9.5, 54.5, 1, "71% C 2p, 21% Fe 3d"], [9.5, 67.6, 1, "65% C 2p, 29% Fe 3d"], [9.5, 154.0, 1, "79% Fe 3d"], [9.7, 144.8, 1, "76% Fe 3d"], [9.9, 85.6, 1, "39% Fe 3d, 35% C 2p"], [10.7, 101.6, 1, "47% Fe 3d, 30% H 1s"], [11.1, 95.1, 1, "45% Fe 3d, 22% C 2p"], [11.3, 70.3, 1, "32% H 1s, 31% Fe 3d"], [11.4, 98.7, 1, "49% Fe 3d, 23% H 1s"], [11.8, 19.6, 1, "53% H 1s, 36% Si 3p"], [11.9, 16.5, 1, "55% H 1s, 38% Si 3p"], [13.5, 38.0, 4, "77% C 2p"], [13.9, 36.2, 4, "73% C 2p"], [14.3, 35.8, 1, "69% C 2p, 25% H 1s"], [14.3, 42.6, 1, "65% C 2p, 24% H 1s"], [15.5, 52.8, 5, "54% O 2p, 30% C 2p"], [15.5, 57.5, 1, "30% C 2p, 24% O 2p"], [17.2, 19.8, 2, "41% Si 3s, 34% H 1s"], [17.9, 27.4, 2, "54% C 2p, 29% H 1s"], [18.4, 37.3, 4, "48% C 2p, 25% C 2s"], [18.7, 61.6, 2, "37% O 2p, 25% C 2s"], [22.9, 42.6, 4, "55% C 2s, 30% C 2p"], [27.4, 39.0, 2, "62% C 2s, 25% C 2p"], [34.4, 78.5, 2, "57% O 2s"], [62.0, 102.9, 3, "99% Fe 3p", "DFT's"], [65.0, 104.1, 3, "99% Fe 3p", "DFT's"], [97.4, 55.8, 1, "96% Fe 3s", "DFT's"], [100.3, 56.3, 1, "96% Fe 3s", "DFT's"], [280.7, 435.4, 12, "99% C 1s", "DFT's"], [525.0, 793.7, 2, "100% O 1s", "DFT's"]], "BEB_cross_section_Å²": {"10 eV": 0.52, "12 eV": 1.55, "15 eV": 3.77, "20 eV": 8.33, "30 eV": 15.3, "50 eV": 21.2, "70 eV": 22.7, "100 eV": 22.5, "200 eV": 18.5, "500 eV": 11.3, "1000 eV": 6.95}, "its_peak": {"eV": 80, "Å²": 22.8}, "BEB_rate_coefficient_for_Maxwellian_electrons_m³_per_s": {"kT = 2 eV": 8.2e-16, "kT = 3 eV": 5.6e-15, "kT = 5 eV": 3.2e-14, "kT = 10 eV": 1.6e-13}, "agreement": "Its first level, at 8.07 eV, is 3% above ωB97M-V's vertical ionisation energy. Its peak is 16% above that on Hartree–Fock's levels, and its rate at kT = 3 eV is 17% above theirs."}, "in_ωB97M-V": {"dipole_moment_D": 2.69, "mean_polarisability_Å³": 19.1}, "atoms_in_ωB97X-D3(BJ)_Å": "Fe 0.000 0.000 0.000; C 1.578 1.312 -0.503; C 0.741 2.061 0.391; C 0.696 1.379 1.620; C 1.526 0.213 1.519; C 2.105 0.196 0.221; H 1.838 1.597 -1.522; H 0.189 2.966 0.136; H 0.111 1.668 2.493; H 1.707 -0.508 2.317; H 2.803 -0.547 -0.166; Si -1.008 0.310 -2.078; H -0.165 -0.406 -3.087; H -1.013 1.750 -2.471; H -2.402 -0.181 -2.277; C -1.601 -0.581 0.528; O -2.644 -0.917 0.861", "notes_on_the_results": {"doubts": ["In the reference determinant of B2GP-PLYP-D3(BJ), FeCp(SiH3)(CO) is a mixture of spins (⟨S²⟩ is 2.20, against 2.00 for a pure triplet), which makes B2GP-PLYP-D3(BJ) less sure.", "In the reference determinant of B2GP-PLYP-D3(BJ), FeCp(SiH3)(CO)⁺ at the neutral's structure is a mixture of spins (⟨S²⟩ is 4.13, against 3.75 for a pure quartet), which makes B2GP-PLYP-D3(BJ) less sure.", "In B2GP-PLYP-D3(BJ), FeCp(SiH3)(CO)⁺ at the neutral's structure slid away from the electronic state that it started in."]}, "run_times": ["ωB97X-D3(BJ) relaxations of a neutral species, with its vibrations, and its single points in four functionals and with spin–orbit coupling, and its ions at that structure, its Hartree–Fock orbitals and its dipole in small fields, in PySCF (17 atoms): 2,117 s on 8 vCPUs (AMD EPYC).", "ωB97X-D3(BJ) single points of a neutral and its cation, with the neutral's Hartree–Fock orbitals and G0W0 levels, in PySCF (17 atoms): 406 s on 8 vCPUs (Intel Xeon)."]}